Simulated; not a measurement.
{"formula": "Li3BO3", "space_group": "P2_1/c", "property": "the electronic and static permittivities, Born charges and optical vibrations at Γ", "method": {"name": "the dielectric response, starting from the crystal as relaxed in r²SCANh", "program": "our DFT code", "run_in": "r²SCANh", "as_run": ["Our DFT code calculated the response to a field and the vibrations at Γ by perturbation theory in r²SCANh, for the relaxed crystal. The force constants come from a coarser k-mesh than usual, and are corrected by the change that r²SCAN shows between the two."], "by_quantity": ["birefringence: r²SCANh, of the electrons alone, at long wavelengths; in size", "refractive index: r²SCANh, of the electrons alone, at long wavelengths"], "in_general": "Perturbation theory gives the electronic permittivity and, except in most magnets, the Born charges. Where it can't take the ground state's functional, another stands in. Harmonic vibrations give the ions' part. Against measurements, r²SCAN's electronic permittivity was typically 5% off (HSE06's 2%), at worst 31% high or 66% low, and the top frequency 3%. Across 120 crystals, r²SCAN's static permittivity was typically 4% off below 20, and 21% above. Our DFT code gives the electrons' response and force constants. A repeat uses VASP. Our own scripts take slopes where runs give only forces or Berry phases, impose symmetry and sum rules, find the modes, and apply Gonze and Lee's formulas."}, "notes": ["Our DFT code calculated the response to a field and the vibrations at Γ by perturbation theory in r²SCANh, for the relaxed crystal. The force constants come from a coarser k-mesh than usual, and are corrected by the change that r²SCAN shows between the two."], "structure": {"cell": {"a": 3.231, "b": 9.119, "c": 8.251, "beta": 100.98}, "sites": [["Li", "4e", 0.0091, 0.2324, 0.4831], ["Li", "4e", 0.224, 0.0232, 0.8881], ["Li", "4e", 0.4075, 0.5727, 0.8671], ["B", "4e", 0.3021, 0.1861, 0.246], ["O", "4e", 0.1364, 0.1735, 0.7217], ["O", "4e", 0.2727, 0.0935, 0.1121], ["O", "4e", 0.473, 0.1376, 0.4016]], "relaxed_in": "r²SCANh", "starting_structure": "a measured one from the Crystallography Open Database"}, "values": {"electronic_permittivity": 2.49, "static_permittivity": 6.6, "refractive_index": 1.577, "birefringence": 0.065, "lowest_optical_vibration_at_Γ_in_cm⁻¹": 121, "highest_vibration_at_Γ_without_the_longitudinal_shift_in_cm⁻¹": 1405, "highest_vibration_at_Γ_with_the_longitudinal_shift_in_cm⁻¹": 1425}, "notes_on_the_results": {"notes": ["Electronic permittivity ε∞, with the ions held: 2.50 along b, and from 2.38 to 2.58 in the plane of a and c, with a mean of 2.49. Well below the gap and above the vibrations, the mean gives a refractive index of 1.577, and the birefringence is 0.065.", "Born charges in e, as means over directions, with their range over an element's sites: Li +0.99 to +1.05, B +1.90, O −1.66 to −1.63.", "Static permittivity, with the ions free and the cell held: 6.06 along b, and from 5.24 to 8.36 in the plane of a and c, with a mean of 6.55. Of the 4.06 that the ions add to the mean, 0.51 comes from the vibration at 396 cm⁻¹ (kinetic energy 82% Li and 14% O), 0.50 from that at 204 cm⁻¹ (57% O and 42% Li) and 0.43 from that at 492 cm⁻¹ (84% Li and 15% O). The polar vibrations' mean frequency, weighted by what each adds and taken over inverse squares, is 346 cm⁻¹. That leaves out those under 204 cm⁻¹, which together add only 0.09.", "Optical vibrations at Γ, without the longitudinal shift, run from 121 to 1405 cm⁻¹, and number 81. The lowest one's kinetic energy is 67% O, 23% Li and 11% B, and the highest one's 72% B and 28% O. With the field that a long polar wave brings, the highest frequency in any direction is 1425 cm⁻¹."]}, "run_times": {"this_calculation": ["Our DFT code, r²SCANh DFPT Γ-point phonons with their ground state (28 atoms, 20 k-points): 73 min on 16 vCPUs (Intel Xeon).", "Our DFT code, r²SCAN DFPT Γ-point phonons with their ground state, 2 runs (28 atoms): 13 s (20 k-points) and 28 s (48 k-points) on 16 vCPUs (AMD EPYC).", "Our DFT code, r²SCANh single point (28 atoms, 12 k-points): 12 s on 16 vCPUs (Intel Xeon).", "Our DFT code, r²SCANh DFPT permittivity and Born charges with their ground state (28 atoms, 12 k-points): 5.4 min on 16 vCPUs (Intel Xeon).", "Together these used 21 vCPU-hours."]}}